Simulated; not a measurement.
{"formula": "MgRhPd6", "space_group": "P4/mmm", "property": "magnetocrystalline anisotropy and orbital moments", "method": {"name": "r²SCAN with spin–orbit coupling, in the projected form, by second variation, summed by tetrahedra", "program": "dft", "known_error": "On 20 ferromagnetic metals in our tests, given their measured structures and orders, it had the measured easy direction for 16 and the anisotropy constant within a factor of two for 10, but another order can reverse its sign. r²SCAN has no unique form for spins that can tilt. On 60 random magnets with small cells, in the DFT code but with smearing, older PAW data and coarser k-meshes, the spin–orbit part in its multicollinear form, which we trust less, differed from the projected form's by a median of 21%, and had the other sign for 6. In the projected form, second variation came within 10% of self-consistent runs for 56 of the 58 of those that had both."}, "notes": ["These values belong to the calculated collinear order, which may well not be the real one, and another order would have others.", "The anisotropy field is 2K/M, the magnetic hardness is √(K/μ₀M²), and the bound on the energy product is for a coercivity as large as that field.", "The anisotropy is for 0 K, and includes the dipolar energy. We haven't tested the orbital moments against measurements.", "An element's sites are numbered as they come in the structure.", "The remaining notes are on the crystal's structure and ground state.", "r²SCAN can give a metal moments that are too large, or that the real one lacks, and can choose the wrong order."], "caution": "The crystal's structure or ground state is in some doubt; see the notes after the results.", "structure": {"cell": {"a": 3.899, "c": 7.866}, "sites": [["Mg", "1a", 0, 0, 0], ["Rh", "1b", 0, 0, 0.5], ["Pd", "1c", 0.5, 0.5, 0], ["Pd", "1d", 0.5, 0.5, 0.5], ["Pd", "4i", 0, 0.5, 0.2532]], "relaxed_in": "r²SCAN", "starting_structure": "a calculated one from the Alexandria database"}, "values": {"anisotropy_constant_MJ_per_m3": 0.95, "anisotropy_energy_meV_per_magnetic_atom": 0.71, "easy_axis": "c", "direction_is_clear_of_the_k_point_error": true, "anisotropy_field_T": 8.7, "magnetic_hardness_parameter": 4.0, "bound_on_the_energy_product_kJ_per_m3": 15, "spin_magnetisation_T": 0.27, "orbital_moments_μB": {"spins along c": {"Rh": 0.093, "Pd1": 0.01, "Pd2": 0.044, "Pd3": 0.037}, "spins along a": {"Rh": 0.129, "Pd1": 0.022, "Pd2": 0.045, "Pd3": 0.03}}}, "ground_state": {"method": "r²SCAN", "program": "dft", "energy_above_hull_meV_per_atom": 53, "magnetic_order": "ferromagnetic"}, "notes_on_the_results": {"notes": ["Spin–orbit coupling is added to the collinear state by second variation. In r²SCAN the spin moments within atomic spheres are Rh 1.20, Pd1 0.19, Pd2 0.35, Pd3 0.31 μB. The magnetic atoms are taken to be those of Rh.", "The easy axis is c. Spins at right angles to it, along a, cost 0.71 meV per magnetic atom more, so K = 0.95 MJ/m³, to within about 0.12 from the k-points and how they are summed.", "In meV per magnetic atom, the energy along a less that along c is made of +0.54 from spin–orbit coupling in second variation with smearing, +0.18 from removing the smearing and −0.01 from the dipolar fields between the atoms (without a sample's shape). Half the change in each element's spin–orbit energy is Mg +0.00, Rh −0.38, Pd +0.95. That splits what two elements cause together equally between them, and would add up to the first part if second order were exact.", "Orbital moments are means over a site's atoms, projected on orthogonalised (Löwdin) atomic orbitals, in second variation, and positive where parallel to the atom's spin.", "The dipolar part is summed over the spin density of the run without spin–orbit coupling. It leaves out each atom's field on itself, taking an atom to be all the points that lie nearest to it.", "In its projected form, r²SCAN sees the spin density only along the direction that is being tested, so a tilt of the spins away from that direction has no exchange field.", "The finest k-mesh has 11,664 points. The directions' energies are summed on it by tetrahedra, which have no smearing but converge more slowly with the k-mesh. The density, the spin and orbital moments and the elements' shares have a Gaussian smearing of 0.1 eV. The PAW data and the cutoff, of 495 eV, are the defaults of the DFT code.", "The remaining notes are on the crystal's structure and ground state.", "The ground state leaves out spin–orbit coupling, which is strong on Rh, and can change or remove the moments, and with them the order and any gap."]}, "run_times": {"this_property": ["r²SCAN single point (8 atoms, 432 k-points, spin-polarised): 19 s on 4 vCPUs (Intel Xeon).", "NumPy and SciPy, dipolar sum over the spin density: 3 s on 4 vCPUs (Intel Xeon).", "r²SCAN single point with force-theorem magnetic anisotropy, continued from the converged state, 2 runs (8 atoms, 432 k-points, spin-polarised): 2.5 min (3,456-point k-mesh for the non-self-consistent bands) and 6.0 min (11,664-point k-mesh for the non-self-consistent bands) on 4 vCPUs (Intel Xeon).", "Together these used 35 vCPU-minutes."]}}